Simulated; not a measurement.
{"formula": "Bi3InO7", "space_group": "C222_1", "property": "Raman spectrum", "method": {"name": "harmonic modes at Γ, from force constants, Born charges and Raman tensors by perturbation theory in r²SCAN, with Placzek's formula for a powder's areas at 532 nm and 300 K, off resonance", "program": "The DFT code, with our own scripts for the modes, their symmetries and their areas", "known_error": "In our tests on 40 insulators, half of 110 measured Raman lines were met within 1.4%, and nine in ten within 7%; none of those crystals had an imaginary mode at Γ."}, "notes": ["Strongest means of largest area. Widths aren't calculated, and a narrow line may stand taller.", "A mode whose frequency is imaginary or zero has no Raman strength.", "Only a few kinds of bond are examined in naming a mode's motion, so it may also stretch others.", "Polar modes are given at their transverse frequencies, with only the Raman area that is scattered within about 15 cm⁻¹ of those. Their longitudinal and oblique waves scatter at other frequencies, and are left out of the lines, the total and the shares.", "A negative frequency is an imaginary one.", "The vibrations are calculated without spin–orbit coupling, which can shift them with such heavy atoms.", "The remaining notes are on the crystal's structure and ground state.", "The gap of an oxide of Zn, Cd, In or tetravalent Sn in r²SCAN is often half the real one."], "caution": "Some of these results are doubtful; see the notes after them.", "values": {"lines_allowed_by_symmetry": 63, "strongest_line_cm-1": null, "strongest_line_percent_of_area": null, "strongest_line_efficiency_1e-9_per_cm_per_sr": null, "total_efficiency_1e-9_per_cm_per_sr": null, "lines": [{"frequency_cm-1": -482, "symmetry": "B3", "area_percent_of_strongest": null, "kinetic_energy_and_motion": "O 100%; stretches Bi–O"}, {"frequency_cm-1": -281, "symmetry": "B1", "area_percent_of_strongest": null, "kinetic_energy_and_motion": "O 99%; stretches Bi–O"}, {"frequency_cm-1": 40, "symmetry": "B1", "area_percent_of_strongest": null, "kinetic_energy_and_motion": "Bi 88%"}, {"frequency_cm-1": 50, "symmetry": "B1", "area_percent_of_strongest": null, "kinetic_energy_and_motion": "Bi 85%"}, {"frequency_cm-1": 67, "symmetry": "A", "area_percent_of_strongest": null, "kinetic_energy_and_motion": "Bi 97%"}, {"frequency_cm-1": 70, "symmetry": "B2", "area_percent_of_strongest": null, "kinetic_energy_and_motion": "Bi 73%, In 18%"}, {"frequency_cm-1": 71, "symmetry": "B3", "area_percent_of_strongest": null, "kinetic_energy_and_motion": "Bi 95%"}, {"frequency_cm-1": 72, "symmetry": "A", "area_percent_of_strongest": null, "kinetic_energy_and_motion": "Bi 81%"}, {"frequency_cm-1": 88, "symmetry": "B1", "area_percent_of_strongest": null, "kinetic_energy_and_motion": "Bi 93%"}, {"frequency_cm-1": 95, "symmetry": "B1", "area_percent_of_strongest": null, "kinetic_energy_and_motion": "Bi 60%, In 20%, O 20%"}, {"frequency_cm-1": 99, "symmetry": "B3", "area_percent_of_strongest": null, "kinetic_energy_and_motion": "Bi 75%"}, {"frequency_cm-1": 100, "symmetry": "B2", "area_percent_of_strongest": null, "kinetic_energy_and_motion": "Bi 77%, O 23%"}, {"frequency_cm-1": 102, "symmetry": "B1", "area_percent_of_strongest": null, "kinetic_energy_and_motion": "In 50%, Bi 32%, O 18%"}, {"frequency_cm-1": 108, "symmetry": "A", "area_percent_of_strongest": null, "kinetic_energy_and_motion": "Bi 90%"}, {"frequency_cm-1": 117, "symmetry": "B2", "area_percent_of_strongest": null, "kinetic_energy_and_motion": "Bi 55%, O 41%"}, {"frequency_cm-1": 123, "symmetry": "B3", "area_percent_of_strongest": null, "kinetic_energy_and_motion": "Bi 77%, O 20%"}, {"frequency_cm-1": 131, "symmetry": "B1", "area_percent_of_strongest": null, "kinetic_energy_and_motion": "O 68%, Bi 28%"}, {"frequency_cm-1": 146, "symmetry": "B2", "area_percent_of_strongest": null, "kinetic_energy_and_motion": "Bi 74%, O 22%"}, {"frequency_cm-1": 146, "symmetry": "B1", "area_percent_of_strongest": null, "kinetic_energy_and_motion": "In 56%, O 24%, Bi 19%"}, {"frequency_cm-1": 148, "symmetry": "A", "area_percent_of_strongest": null, "kinetic_energy_and_motion": "O 42%, In 35%, Bi 23%"}, {"frequency_cm-1": 163, "symmetry": "B2", "area_percent_of_strongest": null, "kinetic_energy_and_motion": "In 67%, Bi 22%"}, {"frequency_cm-1": 166, "symmetry": "A", "area_percent_of_strongest": null, "kinetic_energy_and_motion": "Bi 85%"}, {"frequency_cm-1": 172, "symmetry": "B3", "area_percent_of_strongest": null, "kinetic_energy_and_motion": "In 39%, O 36%, Bi 25%"}, {"frequency_cm-1": 176, "symmetry": "A", "area_percent_of_strongest": null, "kinetic_energy_and_motion": "O 75%, In 15%"}, {"frequency_cm-1": 187, "symmetry": "B2", "area_percent_of_strongest": null, "kinetic_energy_and_motion": "Bi 48%, O 31%, In 21%"}, {"frequency_cm-1": 189, "symmetry": "B1", "area_percent_of_strongest": null, "kinetic_energy_and_motion": "O 84%; stretches Bi–O"}, {"frequency_cm-1": 209, "symmetry": "B2", "area_percent_of_strongest": null, "kinetic_energy_and_motion": "Bi 41%, In 31%, O 28%"}, {"frequency_cm-1": 212, "symmetry": "B1", "area_percent_of_strongest": null, "kinetic_energy_and_motion": "O 65%, In 32%"}, {"frequency_cm-1": 220, "symmetry": "B3", "area_percent_of_strongest": null, "kinetic_energy_and_motion": "O 67%, Bi 19%"}, {"frequency_cm-1": 228, "symmetry": "B3", "area_percent_of_strongest": null, "kinetic_energy_and_motion": "O 79%, Bi 20%"}, {"frequency_cm-1": 231, "symmetry": "A", "area_percent_of_strongest": null, "kinetic_energy_and_motion": "O 73%, In 23%"}, {"frequency_cm-1": 247, "symmetry": "B2", "area_percent_of_strongest": null, "kinetic_energy_and_motion": "O 86%"}, {"frequency_cm-1": 252, "symmetry": "B1", "area_percent_of_strongest": null, "kinetic_energy_and_motion": "O 96%; stretches Bi–O"}, {"frequency_cm-1": 262, "symmetry": "B2", "area_percent_of_strongest": null, "kinetic_energy_and_motion": "O 67%, In 24%"}, {"frequency_cm-1": 267, "symmetry": "B3", "area_percent_of_strongest": null, "kinetic_energy_and_motion": "O 88%; stretches Bi–O"}, {"frequency_cm-1": 282, "symmetry": "B3", "area_percent_of_strongest": null, "kinetic_energy_and_motion": "O 92%; stretches Bi–O"}, {"frequency_cm-1": 285, "symmetry": "B1", "area_percent_of_strongest": null, "kinetic_energy_and_motion": "O 98%; stretches Bi–O"}, {"frequency_cm-1": 299, "symmetry": "A", "area_percent_of_strongest": null, "kinetic_energy_and_motion": "O 98%; stretches Bi–O"}, {"frequency_cm-1": 306, "symmetry": "B2", "area_percent_of_strongest": null, "kinetic_energy_and_motion": "O 88%; stretches Bi–O"}, {"frequency_cm-1": 306, "symmetry": "A", "area_percent_of_strongest": null, "kinetic_energy_and_motion": "O 96%; stretches Bi–O"}, {"frequency_cm-1": 317, "symmetry": "B1", "area_percent_of_strongest": null, "kinetic_energy_and_motion": "O 98%; stretches Bi–O"}, {"frequency_cm-1": 319, "symmetry": "A", "area_percent_of_strongest": null, "kinetic_energy_and_motion": "O 97%; stretches Bi–O"}, {"frequency_cm-1": 322, "symmetry": "B2", "area_percent_of_strongest": null, "kinetic_energy_and_motion": "O 95%; stretches Bi–O"}, {"frequency_cm-1": 330, "symmetry": "B3", "area_percent_of_strongest": null, "kinetic_energy_and_motion": "O 99%; stretches Bi–O"}, {"frequency_cm-1": 346, "symmetry": "B1", "area_percent_of_strongest": null, "kinetic_energy_and_motion": "O 97%; stretches Bi–O"}, {"frequency_cm-1": 351, "symmetry": "B2", "area_percent_of_strongest": null, "kinetic_energy_and_motion": "O 92%; stretches Bi–O"}, {"frequency_cm-1": 352, "symmetry": "B3", "area_percent_of_strongest": null, "kinetic_energy_and_motion": "O 98%; stretches Bi–O"}, {"frequency_cm-1": 405, "symmetry": "A", "area_percent_of_strongest": null, "kinetic_energy_and_motion": "O 99%; stretches Bi–O"}, {"frequency_cm-1": 410, "symmetry": "B2", "area_percent_of_strongest": null, "kinetic_energy_and_motion": "O 98%; stretches Bi–O"}, {"frequency_cm-1": 425, "symmetry": "B3", "area_percent_of_strongest": null, "kinetic_energy_and_motion": "O 97%; stretches Bi–O"}, {"frequency_cm-1": 437, "symmetry": "B1", "area_percent_of_strongest": null, "kinetic_energy_and_motion": "O 96%; stretches In–O"}, {"frequency_cm-1": 442, "symmetry": "B1", "area_percent_of_strongest": null, "kinetic_energy_and_motion": "O 99%; stretches Bi–O"}, {"frequency_cm-1": 443, "symmetry": "B3", "area_percent_of_strongest": null, "kinetic_energy_and_motion": "O 98%; stretches In–O"}, {"frequency_cm-1": 471, "symmetry": "A", "area_percent_of_strongest": null, "kinetic_energy_and_motion": "O 98%; stretches Bi–O"}, {"frequency_cm-1": 481, "symmetry": "B2", "area_percent_of_strongest": null, "kinetic_energy_and_motion": "O 99%; stretches Bi–O and In–O"}, {"frequency_cm-1": 491, "symmetry": "B3", "area_percent_of_strongest": null, "kinetic_energy_and_motion": "O 99%; stretches Bi–O"}, {"frequency_cm-1": 500, "symmetry": "B2", "area_percent_of_strongest": null, "kinetic_energy_and_motion": "O 97%; stretches In–O and Bi–O"}, {"frequency_cm-1": 510, "symmetry": "A", "area_percent_of_strongest": null, "kinetic_energy_and_motion": "O 98%; stretches In–O and Bi–O"}, {"frequency_cm-1": 510, "symmetry": "B1", "area_percent_of_strongest": null, "kinetic_energy_and_motion": "O 99%; stretches Bi–O"}, {"frequency_cm-1": 539, "symmetry": "B3", "area_percent_of_strongest": null, "kinetic_energy_and_motion": "O 99%; stretches In–O and Bi–O"}, {"frequency_cm-1": 560, "symmetry": "B1", "area_percent_of_strongest": null, "kinetic_energy_and_motion": "O 95%; stretches In–O"}, {"frequency_cm-1": 599, "symmetry": "A", "area_percent_of_strongest": null, "kinetic_energy_and_motion": "O 99%; stretches Bi–O and In–O"}, {"frequency_cm-1": 632, "symmetry": "B3", "area_percent_of_strongest": null, "kinetic_energy_and_motion": "O 99%; stretches In–O and Bi–O"}], "optical_modes_by_where_symmetry_allows_them": {"Raman": "14A", "Raman and infrared": "18B1 + 15B2 + 16B3"}, "mean_electronic_permittivity": 25.9}, "structure": {"cell": {"a": 7.806, "b": 10.663, "c": 7.648}, "sites": [["Bi", "4a", 0.0421, 0, 0], ["Bi", "8c", 0.231, 0.2653, 0.765], ["In", "4a", 0.5083, 0, 0], ["O", "4b", 0, 0.1488, 0.25], ["O", "4b", 0, 0.5913, 0.25], ["O", "4b", 0, 0.8502, 0.25], ["O", "8c", 0.1988, 0.357, 0.04], ["O", "8c", 0.2182, 0.3849, 0.4471]], "relaxed_in": "r²SCAN", "starting_structure": "a calculated one from the Alexandria database"}, "ground_state": {"method": "r²SCAN", "program": "dft", "energy_above_hull_meV_per_atom": 87, "magnetic_order": "none"}, "notes_on_the_results": {"notes": ["In r²SCAN the crystal has almost no gap, so any laser would be in resonance.", "In r²SCAN the least direct gap is only 0.32 eV, under our limit of 0.7 eV, below which a response of third order depends strongly on the gap, and may not be converged. So the lines' areas are unsettled, and nothing that rests on them counts as a value.", "Its lines under 50 cm⁻¹ aren't counted among the strongest, in the shares or in the efficiencies. They lie close to the laser's own line, and their areas go nearly as the inverse square of an unsure frequency. As calculated, and in percent of the strongest line above 50 cm⁻¹, those areas are under 1 at 40 and under 1 at 50 cm⁻¹.", "By the unsettled areas, the line of largest area above 50 cm⁻¹, at 319 cm⁻¹ and of symmetry A, has an efficiency of 2131425 × 10⁻⁹ per cm and steradian, and 16% of the area of all the transverse lines above 50 cm⁻¹. Together, they have 13347596 × 10⁻⁹ per cm and steradian.", "The line at 351 cm⁻¹ is 99% as strong as the strongest, so a small error could make them change places.", "In the vibration at 319 cm⁻¹, with the largest move of an atom taken as 0.1 Å, the first-order changes of length include −0.04 to +0.05 Å for In–O (2.15 to 2.19 Å long, and changing most at 2.15) and −0.07 to +0.05 Å for Bi–O (2.16 to 2.51 Å long, and changing most at 2.37).", "For the three strongest lines above 50 cm⁻¹ by the unsettled areas, the sites with at least 15% of the kinetic energy are: O2 (35%), O3 (25%) and O5 (22%) in the A line at 319 cm⁻¹; O5 (41%) and O4 (27%) in the B2 line at 351 cm⁻¹; O1 (36%), O4 (30%) and O2 (19%) in the A line at 306 cm⁻¹. An element's sites are numbered in the structure's order.", "With a least direct gap of only 0.32 eV in r²SCAN, the Raman strengths are rough, and in our test a gap of 1.2 eV gave ZnO the wrong strongest line. They grow fast as a gap narrows, so any error in the gap shows in them, and a laser of 2.33 eV that is near the real gap, or above it, gives other strengths, by resonance.", "An imaginary frequency means that in r²SCAN the crystal would distort along that vibration. Moving the atoms along the vibration at 482i cm⁻¹ would lower the space group to C2.", "Its harmonic spectrum, by frozen waves, has a mode of 469i cm⁻¹ at Γ, so the crystal may distort at 0 K, and all of this is for the undistorted structure.", "The remaining notes are on the crystal's structure and ground state.", "The crystal lies 87 meV per atom above another structure of this formula, one from our own calculations in space group Ima2."]}, "run_times": {"this_property": ["r²SCAN DFPT Γ-point phonons, permittivity and Born charges with their ground state (22 atoms, 128 k-points, 686-point k-mesh for the density and further k-points of its own for the field's response): 14 min on 16 vCPUs (Intel Xeon).", "r²SCAN DFPT Raman tensors and χ⁽²⁾ with their ground state (22 atoms, 48 k-points, 294-point k-mesh for the density and further k-points of its own for the field's response): 2.5 h on 16 vCPUs (Intel Xeon).", "Together these used 44 vCPU-hours."]}}